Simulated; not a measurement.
{"formula": "RbAg2FeV2O8", "space_group": "P-3", "property": "electric field gradients and quadrupole couplings", "method": {"name": "r²SCAN+U (U = 2.5 eV on Fe and 1 eV on V)", "program": "dft", "known_error": "In our tests on 74 crystals, none a known magnet or with a U, 83 quadrupole couplings lay typically 10% from the measured ones, but small ones can be far off, and in four salts with nearly degenerate d orbitals Fe's Mössbauer splittings were mostly 1.6 to 3 times too large."}, "notes": ["The gradients are for atoms at rest. Vzz is the tensor's principal value of largest size. A coupling is the size of eQVzz/h, for the isotope's tabulated quadrupole moment Q (Stone, IAEA, INDC(NDS)-0833, 2021). A site's number counts its element's sites in the structure's order.", "The gradients are those of the magnetic state, whose order, uneven filling of the orbitals or slight distortion can give a site a gradient or an asymmetry that the structure's symmetry forbids. Where it makes a site's atoms differ, the largest is given. An NQR line leaves out the hyperfine field of that order, which would split it.", "The remaining notes are on the crystal's structure and ground state.", "In our tests on oxides, the gap in r²SCAN with a U missed measured ones by 0.5 eV on average, and was about as often too wide as too narrow.", "r²SCAN+U can choose the wrong magnetic order, or give one to a crystal that really has none."], "structure": {"cell": {"a": 5.465, "c": 7.428}, "sites": [["Rb", "1a", 0, 0, 0], ["Ag", "2d", "1/3", "2/3", 0.2673], ["Fe", "1b", 0, 0, 0.5], ["V", "2d", "1/3", "2/3", 0.7304], ["O", "2d", "1/3", "2/3", 0.9534], ["O", "6g", 0.0787, 0.332, 0.6572]], "relaxed_in": "r²SCAN+U (U = 2.5 eV on Fe and 1 eV on V)", "starting_structure": "a calculated one from the Materials Project"}, "values": {"sites": {"Rb": {"Vzz_1e21_V_per_m2": -2.79, "asymmetry": 0.0, "isotope": "87Rb", "quadrupole_coupling_size_MHz": 9.0, "highest_NQR_line_MHz": 4.5}, "Ag": {"Vzz_1e21_V_per_m2": 1.32, "asymmetry": 0.01}, "Fe": {"Vzz_1e21_V_per_m2": -0.41, "asymmetry": 0.09}, "V": {"Vzz_1e21_V_per_m2": -1.15, "asymmetry": 0.01, "Vzz_axis": "along c (towards a neighbouring O)", "isotope": "51V", "quadrupole_coupling_size_MHz": 1.45, "highest_NQR_line_MHz": 0.31}, "O1": {"Vzz_1e21_V_per_m2": 2.93, "asymmetry": 0.0, "isotope": "17O", "quadrupole_coupling_size_MHz": 1.81, "highest_NQR_line_MHz": 0.544}, "O2": {"Vzz_1e21_V_per_m2": -4.34, "asymmetry": 0.43, "isotope": "17O", "quadrupole_coupling_size_MHz": 2.69, "highest_NQR_line_MHz": 0.78}}}, "ground_state": {"method": "r²SCAN+U", "program": "dft", "energy_above_hull_meV_per_atom": 0, "magnetic_order": "antiferromagnetic"}, "notes_on_the_results": {"notes": ["By Löwdin's projections, V's d orbitals hold 3.29 electrons, and dxy + dx²−y² − (dxz + dyz)/2 − dz² is −0.11, with z along the axis of Vzz. These counts move charge from anions to cations, so they compare only between sites with like neighbours, and to about 0.03 electron. A positive imbalance makes Vzz more positive, but uneven p orbitals, which aren't counted, often outweigh it."]}, "run_times": {"this_property": ["r²SCAN+U single point with electric field gradients (28 atoms, 96 k-points, spin-polarised): 41 s on 16 vCPUs (AMD EPYC).", "r²SCAN+U single point (28 atoms, 96 k-points, spin-polarised): 47 s on 16 vCPUs (AMD EPYC).", "Together these used 23 vCPU-minutes."]}}